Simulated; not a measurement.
{"step": "cyclo[CH(O)CH2CH2CHCHCH2CH2CH]* + O* → cyclo[C(O)CH2CH2CHCHCH2CH2CH]* + OH*", "face": "Cu(111)", "about": "Part of a network of reactions for the thermal atomic layer deposition of Cu on itself. The slab was cut from the crystal at rev-vdW-DF2's lattice (a = 3.608 Å), and is 6.2 Å thick, with its lowest 50% of atoms held. In rev-vdW-DF2's tests of this slab with Cl, CO and an adatom, a finer k-mesh than the energies' moved an energy of adsorption by up to 0.02 eV (1.4%), a wider cell (where the site was the same) by 0.03 eV (2.2%), and more held layers by 0.04 eV (3.0%), where the percentages are of those energies' mean size.", "method": "Plane-wave PAW DFT in our DFT code. rev-vdW-DF2 made the structures and vibrations, from starts that learned potentials proposed, and r²SCAN+rVV10, optB88-vdW and RPBE are single points on those structures. optB88-vdW is close kin to rev-vdW-DF2, so their agreement shows little, and RPBE has no dispersion, so it binds large fragments too weakly. A star marks what is adsorbed. Each fragment is alone in its cell on a clean face, where a film that grows is crowded and rough. Energies are electronic, with no zero-point energy unless they say so. The slab is Cu100, with its lowest 50 atoms held, in a cell of 1.41 nm² by 25 Å, with a dipole correction. Its k-mesh is 2×2 shifted for structures and 3×3 shifted for energies, which are extrapolated from a Gaussian smearing of 0.2 eV. Each energy had a search for lower electronic states. rev-vdW-DF2's also tested for a magnet, and the other methods have spin only where it found one. Wavenumbers are with the slab held still, so by the reduced mass the stretch of a bond to one of its atoms is too low, by up to about half where that atom is much the lighter. Reactants and products are each at their lowest found, and apart, from runs that aren't among those timed here. Atoms count as bonded within 1.22 times the sum of their covalent radii plus 0.1 Å, and hollows of different stacking aren't told apart.", "search": "The learned potential PET-MAD began 18 scans and 40 guesses with the bonds half made, and refined the lowest, which it also tried at 24 other places. Another learned potential climbed from 32 copies of the lowest tops. DFT tried 4 of the lowest paths, and a lower one may exist. Moves between sites and conformers are taken to be faster than the step. One calculator jumped between all these structures, which is the likely cause of any warning on its trajectory's energy.", "known_errors": ["Against 15 barriers of small molecules on Ru, Rh, Ir and NiAl, derived from measurements (three are those of functionals that match molecular beams, one of them RPBE), the mean absolute error was 0.41 eV (46% of the mean size) in rev-vdW-DF2, 0.50 (55%) in r²SCAN+rVV10, 0.35 (39%) in optB88-vdW and 0.16 (18%) in RPBE. On average rev-vdW-DF2 put the 7 from the gas 0.56 eV (77%) too low, the 5 splittings on the surface 0.29 eV (31%) too low and the 3 recombinations 0.28 eV (22%) too high. In rev-vdW-DF2, 29 differences between them of over 0.2 eV (0.87 on average) were 58% off, and 86% had the right sign. So rev-vdW-DF2 missed our pass mark (0.2 eV and 25%, with differences under 50% off and 85% right in sign). RPBE met it. Trends between faces are barely tested. No measured case had a halogen, a precursor or a large ligand, or was on Mo or a silicide.", "A random 162 steps were searched again on PET-MAD alone, about three times as hard and from another seed. In rev-vdW-DF2 its top was over 0.1 eV lower (about 14% of a typical barrier) in 24, and that much higher in 11. Only 10 of the lower ones were converged saddles that lead to the products, and those were at most 0.5 eV lower.", "As a test of the program alone, VASP made r²SCAN+rVV10 single points on the same structures for 1099 steps of smaller fragments without spin. Its barriers differed from our DFT code's by a mean 0.004 eV (0.6% of their mean size), and by at most 0.03."], "outcome": "The top is a saddle that was converged on DFT's forces, with a negative curvature along its mode. DFT relaxations from its two sides gave the structures before and after it. Those could stop at 0.05 eV/Å, so either may be a shelf and no true minimum.", "top_above_the_reactants_eV": {"rev-vdW-DF2": 0.89, "r²SCAN+rVV10": 1.04, "optB88-vdW": 0.93, "RPBE": 1.09, "range": "0.20 eV, 20% of their mean size (0.15 eV without RPBE)"}, "reaction_energy_eV": {"rev-vdW-DF2": -0.85, "r²SCAN+rVV10": -0.91, "optB88-vdW": -0.83, "RPBE": -0.54, "range": "0.37 eV, 47% of their mean size (0.08 eV without RPBE)", "signs": "agree"}, "rates": {"about": "By transition-state theory, at kT/h over the highest in free energy of the top and the two sides, with no tunnelling, diffusion or count of equivalent paths. Where two fragments meet, a constant is per site, and is to be multiplied by both coverages. The adsorbate's atoms vibrate harmonically on a rigid slab, with imaginary modes and those under 50 cm⁻¹ raised to that, which understates the entropy of what is loosely bound.", "°C": [200, 300, 400], "forward": {"rev-vdW-DF2_zero_point_change_to_the_top_eV": -0.19, "rev-vdW-DF2_prefactor_over_the_top_at_300_°C_per_s": "1.3e+13", "log10_rate_constant_per_s": {"rev-vdW-DF2": [5.6, 7.0, 8.0], "r²SCAN+rVV10": [4.0, 5.7, 6.9], "optB88-vdW": [5.2, 6.6, 7.7], "RPBE": [3.4, 5.2, 6.4], "range": [2.2, 1.8, 1.6], "range_without_RPBE": [1.6, 1.3, 1.1]}}, "backward": {"rev-vdW-DF2_zero_point_change_to_the_top_eV": -0.13, "rev-vdW-DF2_prefactor_over_the_top_at_300_°C_per_s": "2.1e+12", "log10_rate_constant_per_s": {"rev-vdW-DF2": [-4.8, -1.8, 0.3], "r²SCAN+rVV10": [-7.0, -3.6, -1.3], "optB88-vdW": [-5.0, -2.0, 0.1], "RPBE": [-3.7, -0.9, 1.0], "range": [3.3, 2.7, 2.3], "range_without_RPBE": [2.2, 1.8, 1.6]}}}, "in_rev-vdW-DF2": {"apart": {"cyclo[CH(O)CH2CH2CHCHCH2CH2CH]*": "O to 3 Cu; C to 1 Cu", "O*": "O to 3 Cu", "OH*": "O to 3 Cu", "cyclo[C(O)CH2CH2CHCHCH2CH2CH]*": "O to 1 Cu; C to 1 Cu"}, "along_the_path": {"before": {"eV_against_the_top_on_the_structures_mesh": -0.54, "parting_C2–H3_Å": 1.1, "forming_H3–O22_Å": 2.32, "bonded": "O to 2 Cu; C to 1 Cu; O to 3 Cu"}, "top": {"eV_against_the_top_on_the_structures_mesh": 0.0, "parting_C2–H3_Å": 1.28, "forming_H3–O22_Å": 1.36, "bonded": "O to 2 Cu; C to 1 Cu; O to 3 Cu"}, "after": {"eV_against_the_top_on_the_structures_mesh": -1.62, "parting_C2–H3_Å": 2.95, "forming_H3–O22_Å": 0.98, "bonded": "O to 1 Cu; C to 1 Cu; O to 3 Cu"}}, "at_the_top": {"bonds_to_the_slab_Å": {"O1–Cu(s)": [1.96, 2.17], "C4–Cu(s)": [2.12], "O22–Cu(s)": [1.9, 1.96, 2.0]}, "own_bonds_Å": {"O1–C2": 1.39, "C2–H3": 1.28, "C2–C4": 1.47, "C4–C6": 1.52, "C6–C9": 1.53, "C9–C12": 1.5, "C12–C14": 1.34, "C14–C16": 1.5, "C2–C19": 1.54, "C16–C19": 1.54}, "bader_charge_e": -1.33, "bader_charges_e": {"O1": -1.06, "C2": 0.41, "C4": -0.16, "C6": 0.05, "C9": 0.03, "C12": -0.04, "C14": -0.03, "C16": 0.06, "C19": 0.06, "O22": -0.97}, "work_function_eV": {"clean": 5.04, "with_it": 4.57}, "d_band_centre_of_the_bonded_atoms_when_clean_eV": -2.45, "largest_move_of_a_slab_atom_Å": 0.2, "wavenumbers_cm-1": "1326i 51 55 73 101 127 168 184 216 235 278 310 326 349 375 427 455 491 543 557 599 653 688 709 773 809 852 869 925 961 961 992 1011 1013 1062 1093 1112 1162 1170 1180 1201 1226 1250 1266 1300 1306 1321 1332 1340 1371 1385 1411 1425 1463 1658 2711 2785 2895 2907 2909 2921 2957 2961 3008 3018 3050", "structure_Å": "O1 0.00 0.00 1.62; C2 1.09 0.15 2.46; H3 1.84 -0.83 2.09; C4 1.84 1.39 2.22; H5 1.12 2.22 2.06; C6 3.00 1.85 3.09; H7 2.62 2.08 4.10; H8 3.34 2.82 2.69; C9 4.23 0.95 3.19; H10 4.68 0.89 2.17; H11 5.00 1.47 3.79; C12 4.09 -0.46 3.67; H13 4.91 -1.12 3.37; C14 3.11 -1.03 4.40; H15 3.20 -2.10 4.61; C16 1.86 -0.36 4.91; H17 2.08 0.66 5.27; H18 1.50 -0.91 5.80; C19 0.72 -0.32 3.89; H20 0.28 -1.33 3.77; H21 -0.09 0.34 4.25; O22 2.24 -1.79 1.21; Cu(s) -0.40 1.12 0.06; Cu(s) 0.78 -1.19 -0.02; Cu(s) 2.26 1.20 0.14; Cu(s) 2.16 -3.41 0.11; Cu(s) 3.54 -1.06 0.02"}}, "notes": ["Whatever has over nine atoms other than H is in a wider cell than the rest. Each energy is taken against its own cell's clean slab."], "run_times": ["a search for a fragment's poses with the learned potential PET-MAD (121 atoms): 862 s on 16 vCPUs (AMD EPYC).", "a search for a step's saddles with the learned potential PET-MAD (122 atoms): 3,411 s on 16 vCPUs (Intel Xeon).", "rev-vdW-DF2 search for a saddle and its ends in our DFT code, with the learned potential PET-MAD choosing the steps, 2 runs (122 atoms): 1,576 to 2,418 s each on 16 vCPUs (AMD EPYC, Intel Xeon).", "rev-vdW-DF2 relaxation of a slab in our DFT code (100 atoms): 52 s on 16 vCPUs (AMD EPYC).", "rev-vdW-DF2 single point on a slab in our DFT code, with a search for lower electronic states, 3 runs (100 to 122 atoms): 39 to 1,007 s each on 16 vCPUs (AMD EPYC, Intel Xeon).", "r²SCAN+rVV10 single point on a slab in our DFT code, with a search for lower electronic states, 2 runs (100 to 122 atoms): 264 to 557 s each on 16 vCPUs (AMD EPYC).", "optB88-vdW single point on a slab in our DFT code, with a search for lower electronic states, 2 runs (100 to 122 atoms): 127 to 194 s each on 16 vCPUs (AMD EPYC, Intel Xeon).", "RPBE single point on a slab in our DFT code, with a search for lower electronic states, 2 runs (100 to 122 atoms): 118 to 179 s each on 16 vCPUs (Intel Xeon).", "searches for saddles and their ends with a learned potential, and not DFT (122 atoms): 25 s on one shared H100.", "rev-vdW-DF2 force constants of an adsorbate by finite differences in our DFT code, 4 runs (122 atoms): 1,256 to 1,473 s each on 16 vCPUs (AMD EPYC)."]}